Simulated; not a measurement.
{"formula": "MgHg3Se4", "space_group": "P-43m", "property": "surface energy and band edges", "of": {"face": "(1 1 0)", "termination": "half a plane of Hg2Se2, with MgHgSe2 at 2.13 Å beneath it as cut"}, "method": {"name": "r²SCAN+rVV10 on a slab", "program": "dft"}, "notes": ["The cut leaves half of one plane on each side, and a face that ends in a whole plane can have very different values.", "The cut breaks 11.4 Hg–Se (2.66 Å) bonds per nm², for the two new faces together.", "The slab is bare and stoichiometric. A learned potential (PET-OMat) chose its cut and starting positions, from which r²SCAN+rVV10 relaxed it.", "The values leave out spin–orbit coupling.", "The remaining notes are on the crystal's structure and ground state.", "The ground state's two gaps alone don't show whether spin–orbit coupling has inverted the bands."], "caution": "Some of these results are doubtful; see the notes after them.", "values": {"surface_energy_J_per_m2": null, "ionisation_energy_eV": null, "electron_affinity_eV": null}, "structure": {"cell": {"a": 6.089}, "sites": [["Mg", "1a", 0, 0, 0], ["Hg", "3c", 0, 0.5, 0.5], ["Se", "4e", 0.2437, 0.2437, 0.2437]], "relaxed_in": "r²SCAN+rVV10", "starting_structure": "a calculated one, made by putting other elements into a structure from the Materials Project or the Crystallography Open Database and relaxing it with the learned potential PET-OMat", "slab": {"atoms": 24, "thickness_A": 12.9, "surface_cell": {"a": 6.09, "b": 8.61, "gamma": 90.0}}}, "ground_state": {"method": "r²SCAN+rVV10", "program": "dft", "energy_above_hull_meV_per_atom": 37, "magnetic_order": "none"}, "notes_on_the_results": {"notes": ["More than 3.5 Å below the face, neighbouring atoms move 0.6 Å against each other as the slab relaxes, so it may no longer be a piece of this crystal. So its figures are unreliable, and none is given as a value.", "The remaining notes are on the crystal's structure and ground state.", "In r²SCAN+rVV10, a gap as narrow as this crystal's is often half the real one, or less."], "on_the_method": {"known_error": "None applies, since it gives no value."}}, "run_times": {"this_property": ["The learned potential PET-OMat, first guess at the structure, which DFT may not use (8 atoms): 10 s on 4 vCPUs (AMD EPYC).", "The learned potential PET-OMat, screening and relaxations of candidate slabs, 3 runs (at most 128 atoms): from 36 s (1 face) to 2.9 min (9 faces) on 16 vCPUs (AMD EPYC), summing to 5.3 min.", "r²SCAN+rVV10 relaxation in a fixed cell, 7 runs (cell with vacuum): from 26 s (24 atoms, 16 k-points, 7 steps) to 79 s (48 atoms, 8 k-points, 6 steps) on 16 vCPUs (AMD EPYC), summing to 5.4 min.", "r²SCAN+rVV10 single point, 10 runs (cell with vacuum): from 18 s (24 atoms, 25 k-points) to 88 s (48 atoms, 15 k-points) on 16 vCPUs (AMD EPYC), summing to 6.8 min.", "r²SCAN+rVV10 single point, 5 runs: from 13 s (8 atoms, 150 k-points) to 34 s (24 atoms, 6 k-points, cell with vacuum) on 4 vCPUs (AMD EPYC), summing to 1.8 min.", "r²SCAN+rVV10 single point with band energies, 3 runs (cell with vacuum): from 35 s (32 atoms, 25 k-points, bands at 11 k-points) to 2.6 min (48 atoms, 15 k-points, bands at 17 k-points) on 16 vCPUs (AMD EPYC), summing to 4.5 min.", "r²SCAN+rVV10 single point with band energies (8 atoms, 5×5×5 k-mesh, bands at 1 k-point): 8 s on 4 vCPUs (AMD EPYC).", "HSE06 single point with band energies, 2 runs (8 atoms, 5×5×5 k-mesh): 39 s (bands at 3 k-points) and 60 s (bands at 1 k-point) on 16 vCPUs (AMD EPYC).", "HSE06 single point, 3 runs (cell with vacuum): from 52 s (24 atoms, 9 k-points) to 2.7 min (32 atoms, 6 k-points) on 16 vCPUs (AMD EPYC), summing to 4.8 min.", "Together these used 7.8 vCPU-hours.", "These runs were for 4 cuts of its faces together."]}}